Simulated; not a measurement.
{"step": "H in the O vacancy → the vacancy + H on a nearby anion, in a cell of charge +1", "site": "a vacancy of O", "place": "1.1 Å into the amorphous Al₂SiO₅ from interface 2, the N face, (000-1), of GaN under Al₂SiO₅", "stack": "Al₂SiO₅ on GaN(0001)", "series": ["the reactions of one O vacancy (at O273, a vacancy of O) in a stack of Al₂SiO₅ on GaN(0001), by the reagent"], "model": "The clean cell has 275 atoms and is 11.5 × 11.5 Å in the plane. It repeats 13 Å of GaN and 11 Å of amorphous Al₂SiO₅, with no vacuum. The cell is a periodic stack of 13 Å of GaN(0001), at its own r²SCAN lattice in the plane, and 11 Å of amorphous Al₂SiO₅, of about 2.8 g/cm³. The channel's two faces have 14 Ga–O, 7 N–Al, 5 N–Si, 3 N–H and 1 Ga–H bonds. The film has just enough oxygen to close every shell. The learned potentials NEP89 and PET-MAD melted the film and cooled it over about 110 ps, with restraints that kept the faces' chosen bonds, the layers and a small dipole, and kept it from crystallising. It was chosen from several such quenches for a clean gap and a weak field in the channel, in r²SCAN. r²SCAN made and undid 12 defects in it, to let it settle, and relaxed its atoms and its period. A real interface has many local structures, and this is only one model.", "method": "Plane-wave PAW DFT in our DFT code, with waves that fade out about a cutoff of 510 eV and end at 561, the one k-point (¼, ¼, ¼) and 0.01 eV of Gaussian smearing. A model of springs sketched routes for this step, with its possible partners and the sides from which they meet. A learned potential followed those, and proposed 4 routes. The meta-GGA r²SCAN took a single point at each one's top, and relaxed the ends of the lowest 3, with all atoms free in a fixed lattice. It ran a climbing-image nudged elastic band of five inner images on 3 of them, and the one with about the lowest top is given, with a preference for the named bonds and for low ends. The screened hybrid HSE06 then relaxed that route's ends and band again. The values in the double range-separated hybrid HISS are single points on HSE06's structures. A charge's periodic images are removed by this study's own solution of Komsa and Pasquarello's model for layered dielectrics. A band edge is the bulk's in the same functional, lined up by the potential in its layer. Every functional's start, top and end were solved with a search for lower electronic states. This is one step at one site of one model, and another mechanism can be lower. The energies have no vibrations, tunnelling or temperature.", "known_errors": "Against 10 measured activation energies of H₂'s reaction with dangling bonds and of the H's loss, with zero-point terms, HSE06 was 0.35 eV off on average (16% of their size). That missed our marks, but beat predicting no change between like cases. The others' mean misses were: HISS 0.36 eV (17%), r²SCAN 0.39 eV (18%). At the Si and Ge of a channel, its barriers counted from H₂ in the gas were on average 0.33 eV too low (21%), and its energies to free an H atom 0.48 eV too high (18%). Some of the measured barriers count from H₂ dissolved in the oxide, which could move that first error by 0.1 eV (6%) either way. Those are all in Si, SiGe, SiC or SiO₂, and no other material's, passivant's or step's energy was checked. In 162 cases drawn at random, a wider search from another seed found a top over 0.1 eV lower in r²SCAN for 11, by up to 1.05 eV (65% of its barrier). In 124 cases, VASP's r²SCAN barrier on the same structures differed by 0.01 eV on average (0.9%).", "notes": ["In HSE06 and r²SCAN an atom over 5 Å away moves by over 0.4 Å between the ends, so the energies may include a change in the stack itself.", "The two paths differ in whether Al174–O211 changes, so some of the functionals' spread may come from that."], "conventions": "The reaction energy is the end's less the start's. Each is this route's own local minimum, with the reactants or the products side by side, and their lowest form can lie well under it. Atoms keep their numbers in the clean stack, but for added ones and the site's own H, which follow those, and z runs across the layers. Each near atom is given in one periodic image, so a bond may cross the cell's edge. An IAO charge is an atom's charge in our DFT code's intrinsic atomic orbitals. This thin cell's gap is wider than the bulk's, so it can hold a carrier on atoms that it would leave in a thick layer.", "bonds_in_HSE06": {"broken": ["N4–Si269", "Al174–O211", "Al177–O190", "Al177–H276", "Al178–O241", "O210–Al231", "O219–Al222", "Al220–H276", "O239–Si269", "Si269–H276"], "formed": ["N4–H276", "Al177–Si269", "O190–Si269", "O217–Al222", "O219–Al232"]}, "barrier_eV": {"HSE06": 2.31, "HISS": 2.25, "r²SCAN": 2.36}, "reverse_barrier_eV": {"HSE06": 1.86, "HISS": 2.03, "r²SCAN": 1.73}, "reaction_energy_eV": {"HSE06": 0.45, "HISS": 0.22, "r²SCAN": 0.63}, "agreement_of_the_functionals": {"spread_of_the_barrier": "0.11 eV, or 5% of HSE06's barrier", "all_give_the_reaction_energy_one_sign": true}, "paths": {"HSE06": {"distance_along_it_angstrom": [0.0, 1.14, 2.31, 3.39, 4.37, 5.49, 6.67], "uncorrected_energy_eV": [0.0, 0.08, 1.45, 2.33, 1.64, 0.8, 0.5], "lengths_angstrom": {"N4–Si269": [1.83, 1.85, 2.61, 2.85, 3.03, 3.41, 3.63], "N4–H276": [2.46, 2.45, 2.23, 1.39, 1.01, 1.02, 1.02], "Al174–O211": [2.13, 2.43, 2.48, 2.48, 2.47, 2.45, 2.45], "Al177–O190": [1.93, 1.94, 1.93, 1.94, 2.02, 2.57, 2.83], "Al177–Si269": [3.51, 3.51, 3.78, 3.74, 2.89, 2.49, 2.45], "Al177–H276": [1.87, 1.92, 2.71, 3.42, 3.55, 3.5, 3.41], "Al178–O241": [2.12, 2.54, 2.76, 2.77, 2.78, 2.91, 3.13], "O190–Si269": [3.65, 3.64, 3.5, 3.44, 2.74, 1.88, 1.77], "O210–Al231": [1.97, 1.98, 1.96, 1.95, 2.03, 2.31, 3.05], "O217–Al222": [2.55, 2.24, 2.2, 2.2, 2.18, 2.11, 2.04], "O219–Al222": [2.21, 2.71, 2.77, 2.77, 2.78, 2.8, 2.88], "O219–Al232": [2.79, 2.39, 2.24, 2.23, 2.22, 2.23, 2.2], "Al220–H276": [1.91, 1.96, 2.24, 2.95, 3.23, 3.31, 3.23], "O239–Si269": [1.84, 1.85, 1.75, 1.8, 2.63, 3.4, 3.61], "Si269–H276": [1.83, 1.78, 1.48, 1.6, 2.04, 2.52, 2.75]}}, "r²SCAN": {"distance_along_it_angstrom": [0.0, 1.21, 2.2, 3.36, 4.33, 5.36, 6.59], "uncorrected_energy_eV": [0.0, 0.11, 1.29, 2.39, 1.73, 1.02, 0.68], "lengths_angstrom": {"N4–Si269": [1.84, 1.86, 2.48, 2.84, 3.03, 3.38, 3.62], "N4–H276": [2.45, 2.44, 2.26, 1.4, 1.02, 1.02, 1.02], "Al177–O190": [1.93, 1.94, 1.93, 1.94, 2.02, 2.53, 2.83], "Al177–Si269": [3.49, 3.49, 3.72, 3.7, 2.86, 2.49, 2.45], "Al177–H276": [1.88, 1.92, 2.59, 3.39, 3.52, 3.51, 3.42], "Al178–O241": [2.11, 2.55, 2.73, 2.74, 2.75, 2.88, 3.11], "O190–Si269": [3.63, 3.62, 3.5, 3.41, 2.72, 1.91, 1.78], "O210–Al231": [1.99, 2.0, 1.98, 1.97, 2.06, 2.3, 3.08], "O217–Al222": [2.57, 2.23, 2.19, 2.19, 2.18, 2.12, 2.04], "O219–Al222": [2.19, 2.73, 2.77, 2.77, 2.76, 2.79, 2.86], "O219–Al232": [2.81, 2.38, 2.26, 2.25, 2.25, 2.26, 2.24], "Al220–H276": [1.92, 1.97, 2.18, 2.92, 3.18, 3.29, 3.24], "O239–Si269": [1.86, 1.88, 1.77, 1.81, 2.66, 3.37, 3.6], "Si269–H276": [1.8, 1.75, 1.5, 1.6, 2.03, 2.49, 2.74]}}}, "hydrogen's_vibrations_in_r²SCAN": {"moving_atoms_with_all_others_held": ["H276"], "harmonic_modes_per_cm": {"start": [1056, 1087, 1386], "top": ["924i", 1043, 1572], "end": [897, 964, 3312]}, "zero_point_energy_to_add_eV": {"barrier": {"H": -0.057, "D": -0.04}, "reverse_barrier": {"H": -0.159, "D": -0.112}, "reaction_energy": {"H": 0.102, "D": 0.072}}}, "rates": {"about": "Estimates as (kT/h) exp(−barrier/kT), with any zero-point term above, and with no entropy or tunnelling. They are for atoms that already lie as at that end, so the supply of a reactant isn't in them. A barrier under 0.15 eV has none, nor has a path with no top between its ends, or an end that is held or that lies over a dip. The isotope ratio is from the harmonic partition functions of the modes above. An error of 0.1 eV is a factor of 18 at 125 °C, and of 6 at 400 °C.", "forward at 125 °C": {"log10_per_second": {"HSE06": -15.6, "HISS": -14.8, "r²SCAN": -16.2}, "spread_in_decades": 1.4, "rate_over_that_with_D_for_every_moving_H": 1.7}, "forward at 400 °C": {"log10_per_second": {"HSE06": -3.7, "HISS": -3.3, "r²SCAN": -4.1}, "spread_in_decades": 0.8, "rate_over_that_with_D_for_every_moving_H": 1.5}, "reverse at 125 °C": {"log10_per_second": {"HSE06": -8.6, "HISS": -10.8, "r²SCAN": -7.0}, "spread_in_decades": 3.8, "rate_over_that_with_D_for_every_moving_H": 4.1}, "reverse at 400 °C": {"log10_per_second": {"HSE06": 0.4, "HISS": -0.9, "r²SCAN": 1.4}, "spread_in_decades": 2.3, "rate_over_that_with_D_for_every_moving_H": 2.4}}, "electrons_in_HSE06": {"gap of GaN, eV": 3.21, "start": {"iao_charges": {"H276": -0.27, "Si269": 1.63, "Al177": 1.21, "Al220": 1.2, "N4": -0.88}}, "top": {"iao_charges": {"H276": 0.07, "Si269": 1.29, "Al177": 1.24, "Al220": 1.23, "N4": -0.9}, "localised orbitals over the valence edge of GaN": [{"eV": 1.18, "spin": "both", "filling": 1.0, "largest_shares": {"N4": 0.3, "H276": 0.18, "Si269": 0.16, "O180": 0.05}}, {"eV": 4.27, "spin": "both", "filling": 0.0, "largest_shares": {"Al177": 0.1, "H276": 0.06, "Al220": 0.06, "Si269": 0.04}}]}, "end": {"iao_charges": {"H276": 0.3, "Si269": 1.26, "Al177": 0.97, "Al220": 1.19, "N4": -0.81}, "localised orbitals over the valence edge of GaN": [{"eV": -0.14, "spin": "both", "filling": 1.0, "largest_shares": {"Si269": 0.25, "Al177": 0.14, "O210": 0.09, "O180": 0.06}}]}}, "ends_in_HSE06": {"start": [{"atom": "H276", "bonds_angstrom": {"Si269": 1.833, "Al177": 1.873, "Al220": 1.907}, "bond_angles_degrees": [97.8, 119.5, 142.5]}, {"atom": "Si269", "bonds_angstrom": {"O180": 1.586, "O210": 1.63, "N4": 1.833, "H276": 1.833, "O239": 1.836}}, {"atom": "Al177", "bonds_angstrom": {"O264": 1.725, "O242": 1.761, "H276": 1.873, "O190": 1.928, "N8": 1.974}}, {"atom": "Al220", "bonds_angstrom": {"O204": 1.775, "O186": 1.791, "H276": 1.907, "O242": 1.957, "N9": 1.978, "O236": 2.164}}, {"atom": "N4", "bonds_angstrom": {"Si269": 1.833, "Ga19": 1.958, "Ga22": 2.013, "Ga18": 2.046}, "bond_angles_degrees": [102.7, 104.6, 105.0, 107.5, 117.3, 118.1]}], "end": [{"atom": "H276", "bonds_angstrom": {"N4": 1.019}}, {"atom": "Si269", "bonds_angstrom": {"O180": 1.575, "O210": 1.594, "O190": 1.773, "Al177": 2.448}, "bond_angles_degrees": [82.7, 101.1, 104.6, 104.7, 110.5, 144.0]}, {"atom": "Al177", "bonds_angstrom": {"O264": 1.708, "O242": 1.747, "N8": 1.844, "Si269": 2.448}, "bond_angles_degrees": [99.8, 100.5, 101.8, 109.9, 123.0, 123.3]}, {"atom": "Al220", "bonds_angstrom": {"O204": 1.764, "O186": 1.783, "O242": 1.953, "N9": 1.99, "O236": 2.235}}, {"atom": "N4", "bonds_angstrom": {"H276": 1.019, "Ga19": 1.93, "Ga22": 1.947, "Ga18": 1.951}, "bond_angles_degrees": [105.4, 107.4, 108.1, 110.1, 111.8, 113.6]}]}, "near_atoms_in_HSE06_angstrom": {"start": {"H276": [1.38, 0.0, -0.93], "N4": [-0.3, -0.14, 0.86], "Si269": [-0.42, -0.34, -0.96], "Ga22": [1.51, 0.31, 1.62], "O210": [-0.28, -1.95, -1.16], "O239": [-2.24, -0.6, -1.02], "Ga19": [-1.54, 1.1, 1.73], "O204": [0.3, 2.32, -1.1], "Ga18": [-0.7, -1.95, 1.7], "O180": [-0.37, 0.27, -2.42], "Al220": [2.0, 1.81, -0.98], "N9": [2.0, 2.06, 0.99], "N8": [2.8, -0.96, 0.98], "O268": [-2.37, 1.97, -1.05], "N5": [-1.13, 2.9, 1.11], "Si262": [-3.23, 0.67, -0.61], "Al177": [3.05, -0.84, -0.97], "Al231": [-2.16, -2.49, -0.91], "N14": [-3.31, 0.6, 1.12], "O242": [3.67, 0.81, -1.12], "O190": [2.63, -1.09, -2.83], "N37": [1.49, 0.32, 3.59], "N34": [-1.56, 1.09, 3.65], "O236": [2.3, 1.64, -3.11], "N33": [-0.7, -1.94, 3.64], "Al176": [-0.2, 0.67, -4.06], "Si209": [2.66, 0.23, -3.88], "O241": [1.29, -0.03, -4.78], "Al178": [0.13, -1.64, -5.54], "O219": [-0.88, -3.15, -5.53], "Al222": [1.01, -4.27, -5.75], "O211": [-4.01, -3.28, -5.61], "Al232": [-2.0, 5.64, -5.92], "Al174": [-4.62, -5.31, -5.49], "O217": [0.38, 5.72, -7.82]}, "top, those over 0.1 Å from the start": {"H276": [0.0, 0.0, 0.0], "N4": [-0.25, -0.18, 1.36], "Si269": [-0.52, -0.38, -1.47], "Ga22": [1.54, 0.32, 1.73], "O210": [-0.4, -2.02, -1.43], "O239": [-2.28, -0.59, -1.12], "O204": [0.3, 2.38, -1.2], "O180": [-0.52, 0.25, -2.89], "Al220": [1.99, 1.95, -0.97], "Al177": [3.15, -0.9, -0.99], "N37": [1.55, 0.34, 3.68], "O236": [2.41, 1.7, -3.02], "Al176": [-0.12, 0.71, -4.45], "O241": [1.47, 0.19, -4.9], "Al178": [-0.1, -1.94, -5.72], "O219": [-1.18, -3.32, -5.46], "Al222": [1.31, -4.44, -5.95], "O211": [-4.09, -3.13, -5.52], "Al232": [-1.87, 5.96, -5.8], "Al174": [-4.6, -5.56, -5.47], "O217": [0.47, 5.8, -7.73]}, "end, those over 0.1 Å from the start": {"H276": [-0.26, -0.14, 0.19], "N4": [-0.24, -0.17, 1.2], "Si269": [1.08, -0.75, -2.13], "Ga22": [1.54, 0.37, 1.79], "O210": [0.48, -2.2, -1.85], "O239": [-2.39, -0.73, -1.11], "O180": [0.01, 0.16, -2.85], "N8": [2.84, -0.9, 1.22], "Si262": [-3.18, 0.58, -0.66], "Al177": [3.0, -0.73, -0.61], "Al231": [-2.41, -2.46, -0.89], "O242": [3.68, 0.83, -1.0], "O190": [2.34, -1.02, -3.35], "N37": [1.51, 0.36, 3.71], "O236": [2.55, 1.67, -3.13], "Al176": [-0.07, 0.74, -4.46], "Si209": [2.73, 0.44, -4.21], "O241": [1.49, 0.57, -5.22], "Al178": [-0.21, -2.0, -5.77], "O219": [-1.29, -3.35, -5.46], "Al222": [1.26, -4.53, -6.08], "O211": [-4.16, -3.17, -5.52], "Al232": [-1.92, 5.95, -5.78], "Al174": [-4.66, -5.56, -5.46], "O217": [0.47, 5.8, -7.73]}}, "other_routes_in_r²SCAN": ["Its top lies 0.05 eV over the given one's.", "Its top lies 0.24 eV over the given one's."], "run_times": ["r²SCAN relaxation in our DFT code (275 atoms): 123 s on 16 vCPUs (AMD EPYC).", "r²SCAN single point with a search for lower states in our DFT code, 4 runs (275 atoms): 134 to 448 s each on 16 vCPUs (AMD EPYC, Intel Xeon, Intel Xeon 6975P-C).", "sketches of the reaction's routes from a model of springs: 5 s on 2 vCPUs (AMD EPYC).", "searches for saddles and their ends with a learned potential, and not DFT (275 atoms): 54 s on one shared H100.", "r²SCAN single point in our DFT code, 4 runs (275 atoms): 69 to 181 s each on 16 vCPUs (AMD EPYC, Intel Xeon).", "r²SCAN relaxation of a reaction's end in our DFT code, 6 runs (275 atoms): 90 to 427 s each on 16 vCPUs (AMD EPYC, Intel Xeon).", "r²SCAN elastic band in our DFT code, 3 runs (275 atoms): 835 to 2,382 s each on 16 vCPUs (AMD EPYC, Intel Xeon).", "HSE06 relaxation in our DFT code (275 atoms): 426 s on 16 vCPUs (AMD EPYC).", "HSE06 single point with a search for lower states in our DFT code (275 atoms): 43 s on one H200.", "HSE06 relaxation of a reaction's end in our DFT code, 2 runs (275 atoms): 694 to 758 s each on 16 vCPUs (AMD EPYC 9755, Intel Xeon).", "HSE06 elastic band in our DFT code (275 atoms): 3,285 s on 32 vCPUs (Intel Xeon).", "HSE06 single point with a search for lower states in our DFT code, 3 runs (275 atoms): 696 to 1,453 s each on 32 vCPUs (AMD EPYC, Intel Xeon).", "HISS single point with a search for lower states in our DFT code, 3 runs (275 atoms): 705 to 1,382 s each on 32 vCPUs (AMD EPYC, Intel Xeon).", "HISS single point with a search for lower states in our DFT code (275 atoms): 75 s on one H100.", "r²SCAN displacements of hydrogen in our DFT code, 3 runs (275 atoms): 224 to 595 s each on 16 vCPUs (AMD EPYC 9755, Intel Xeon)."]}